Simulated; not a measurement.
{"formula": "Hf6FeAl2", "space_group": "P-62m", "property": "magnetic ground state among collinear orders", "method": {"name": "r²SCAN", "program": "dft", "known_error": "On metals of V to Ni other than oxides and halides in our tests, it told rightly whether a magnet has a net moment or is an antiferromagnet in 82 of 96, made strong magnets' net moments 14% too large on average, and gave moments to 13 of 22 that have no magnetic order. Its competing phases and elements may have used any of our builds. Put on one zero, their energies agreed within 0.13 meV per atom in nine of ten, but about one magnetic run in fifty ended in another state."}, "notes": ["The moments are spins alone, and a site's is that within a sphere whose radius is about 0.4 of its atom's shortest bond.", "A label such as Hf1 counts that element's sites, in the structure's order.", "The values with spin–orbit coupling rest on a further run, with no atom moved and the spins started along c. All the others leave it out.", "r²SCAN puts the magnetic metals Cr, Fe and Co too low in energy beside many of their compounds, so one that has been made can seem unstable, most of all where that element is among its competing phases.", "Plain r²SCAN's moments in the antiferromagnetic metals that we tested were about right where the measured ones are large, but 1 to 2 μB too high where those are about 2 μB or less. Plain r²SCAN also gives moments, small or large, to many metals that have no magnetic order."], "caution": "Some of these results are doubtful; see the notes after them.", "values": {"magnetic_order": "antiferromagnetic", "kind_of_order_is_decided_in_this_method": true, "net_moment_μB_per_formula_unit": 0.0, "site_moments_μB": {"Hf1": [0.03, -0.03, 0.0], "Hf2": [0.08, -0.08], "Fe": [1.27, -1.27]}, "with_spin_orbit": {"sizes_of_spin_moments_μB": {"Fe": 1.26}}, "without_it_on_the_same_k_points": {"sizes_of_spin_moments_μB": {"Fe": 1.27}}, "list_of_orders": [{"order": "the ground state's order (spins opposed in none of the Fe–Fe pairs at 3.28 Å and 2/3 at 7.85 Å)", "energy_meV_per_magnetic_atom": -8.5}, {"order": "spins opposed in none of the Fe–Fe pairs at 3.28 Å and 1/3 at 7.85 Å", "energy_meV_per_magnetic_atom": -3.1}, {"order": "parallel spins", "energy_meV_per_magnetic_atom": 0}, {"order": "spins opposed in half of the Fe–Fe pairs at 3.28 Å and none at 7.85 Å (0.5 μB on Fe)", "energy_meV_per_magnetic_atom": 41}]}, "structure": {"cell": {"a": 7.852, "c": 3.283}, "sites": [["Hf", "3f", 0.3933, 0, 0], ["Hf", "3g", 0.7482, 0, 0.5], ["Fe", "1a", 0, 0, 0], ["Al", "2d", "1/3", "2/3", 0.5]], "relaxed_in": "r²SCAN", "starting_structure": "a calculated one from the Materials Project"}, "ground_state": {"method": "r²SCAN", "program": "dft", "energy_above_hull_meV_per_atom": 13}, "notes_on_the_results": {"notes": ["By their coarse meshes of k-points, the list's energies can be several meV off.", "Spins are parallel out to 6.57 Å, and opposed in 2/3 of the Fe–Fe pairs at 7.85 Å and in 2/3 at 8.51 Å. The spins form alternating (100) layers, 6.8 Å apart.", "This is the lowest state found from 12 collinear starts. The list's distances and energies, per Fe, are from rougher runs with fewer k-points, on the structure relaxed from parallel spins. With the two compared states relaxed and with the full k-points, this state lies 19.6 meV per Fe below parallel spins. The list leaves out further states, from +42 up."]}}